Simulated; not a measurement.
{"material": "amorphous SiO₂/largely crystalline HfO₂ with an oxide layer of 75% Lu and 25% P", "family": "dipole layers between amorphous silica and largely crystalline hafnia", "design": {"dopant": "Lu", "codopant": "P", "share": 25}, "added_cations_1e14_per_cm2": {"Lu": 5.44, "P": 1.81}, "method": "Learned potentials made this structure. NEP89 quenched the two films, and PET-MAD relaxed them, and then, with every mass set to 25 u, melted the middle of the stack at 5000 K, held it at 3200 K for 4.5 ps, cooled it to 1400 K in 9 ps and then to 100 K, and relaxed it. r²SCAN at 500 eV (PAW, Γ point, dipole correction) then relaxed it for up to 12 steps, towards 0.12 eV/Å. Atoms tagged 0 stayed where the potentials put them, and those tagged 2 moved as one body. The undoped stacks' and crystalline oxides' values were calculated beforehand in the DFT code, with the same PAW files. A threshold shift is the vacuum step of a blank, which is the same stack with a layer of HfO₂, less this stack's. In trials with P alone, no chain of bonds joined the silica to the hafnia in 3 of 16 cells. The shift of such a cell is that of two separate faces with the oxide between them, and not of a bonded gate stack.", "check_against_measurements": "This method missed its check: for six elements, differences between mean shifts were 0.32 V off, where 0.25 was allowed and predicting no change gives 0.44. That supports a large change's direction, and not its size. The other quantities are unchecked. No measured shift was compared for Lu. No measured shift was compared for P.", "limits": "There is no silicon channel, gate metal or fixed charge, and the layer was put at the interface by hand. The potentials have no explicit long-range electrostatics. PET-MAD's energies favour large dipoles more than r²SCAN's do, so it probably exaggerates differences between layers. The slab's free faces can set its gap. The melt's height is fixed by an assumed volume for each oxide, which the added thickness mostly repeats.", "note": "This is one small glass. Its step scatters from glass to glass by 0.6 to 1.2 V, depending on the layer, so only the mean of many is a prediction. A state's shares are as the DFT code divides it among the atoms, and another division would give other shares.", "zero_of_the_shifts": "The blank only adds HfO₂ to HfO₂, which should shift nothing, yet its vacuum step lies 0.26 ± 0.05 V from that of the stack with no layer, for an unknown cause. So the zero of these shifts is unsure by about that much, and those from the blank were mostly more negative than the measured ones.", "threshold_shift_of_all_cells_V": {"mean": -0.301, "standard_error": 0.088, "cells": 125, "mean_from_the_stack_with_no_layer": -0.046}, "r2SCAN": {"vacuum_step_hafnia_less_silica_eV": -1.462, "slab_gap_eV": 4.066, "highest_filled_state_shares": {"O": 0.93, "Si": 0.0, "Hf": 0.06, "P": 0.0, "Lu": 0.01}, "lowest_empty_state_shares": {"O": 0.41, "Si": 0.0, "Hf": 0.57, "P": 0.0, "Lu": 0.01}, "threshold_shift_V": 0.371, "largest_force_left_eV_per_angstrom": 3.233, "dopants": {"Lu": {"effective_coordination_number": 5.4, "oxygen_bond_angstrom": 2.206, "share_of_its_oxygens_on_Si": 0.41, "share_of_its_oxygens_on_Hf": 0.66}, "P": {"effective_coordination_number": 3.98, "oxygen_bond_angstrom": 1.544, "share_of_its_oxygens_on_Si": 0.12, "share_of_its_oxygens_on_Hf": 0.5}}, "Si_O_Si_bridges": 41, "oxygens_on_one_Si": 14, "O_O_bonds": 0}, "structure_from_the_learned_potentials": {"cell_angstrom": [10.5, 10.5, 30.0], "elements": "O O O Si O O Si Si O O O O O O Si O O Si Si O O O Si O O Si Si Si Si O O O Si Si O O O O O O O O O Si O Si O O O O O O Si Si Si O Si O Si O Si O O Si O Si Si O O O O O O O Hf Hf O O O Hf O O O Hf O Hf Hf O O O O Hf O Hf O O Hf O Hf O Hf O O Hf O Hf O O O O O O Hf O O O O Hf Hf Hf O O O O O Hf O Hf O O O Hf Hf Hf O O Hf O Hf O O O O O O P O O Lu Lu O O O O Lu O O O O O P Lu Lu O O Lu", "tags": "0101010001001100011110011111000000101000011100110011001110000000111100112121111221111222211111112111122221221222211122112221111212112112212211211111111111111111111111", "positions_angstrom": [[1.491, 1.993, 9.067], [2.474, 3.212, 11.176], [9.067, 2.102, 5.561], [1.217, 2.836, 17.801], [9.126, 8.83, 7.719], [5.387, 8.303, 10.299], [10.117, 4.784, 8.443], [3.852, 3.66, 6.73], [1.049, 8.034, 7.786], [2.665, 9.079, 13.011], [8.272, 7.332, 5.719], [5.706, 0.946, 8.288], [7.346, 2.174, 9.979], [0.197, 10.169, 9.183], [5.2, 6.271, 7.345], [8.322, 10.027, 5.524], [3.523, 3.583, 8.29], [0.715, 0.92, 10.04], [2.702, 3.017, 12.787], [0.263, 4.235, 12.667], [7.955, 8.297, 11.514], [2.605, 4.09, 5.818], [10.39, 8.672, 8.722], [1.671, 0.168, 11.145], [9.381, 6.3, 12.024], [8.484, 2.262, 11.168], [6.563, 9.049, 11.133], [9.776, 4.8, 11.577], [1.323, 4.971, 6.193], [8.034, 4.657, 5.915], [4.728, 7.453, 6.339], [4.507, 6.543, 8.792], [7.152, 0.854, 9.039], [3.943, 8.838, 6.635], [2.73, 8.176, 10.532], [4.949, 4.838, 6.641], [10.262, 4.769, 10.03], [9.481, 3.463, 7.739], [6.614, 1.457, 5.842], [8.233, 0.871, 7.82], [0.058, 4.29, 5.453], [7.121, 10.182, 10.105], [3.461, 4.373, 13.367], [4.016, 7.964, 9.487], [1.112, 4.947, 7.821], [1.286, 8.006, 6.173], [9.915, 1.638, 10.743], [4.143, 1.697, 10.155], [4.82, 10.1, 6.208], [6.773, 6.34, 7.606], [8.487, 3.806, 11.593], [9.948, 7.67, 9.872], [9.26, 3.594, 6.122], [5.319, 1.043, 6.698], [2.973, 2.654, 9.612], [3.597, 0.006, 15.289], [4.302, 1.386, 14.761], [9.29, 6.03, 7.804], [9.034, 8.709, 6.094], [0.013, 8.662, 5.445], [8.076, 6.075, 6.722], [2.578, 8.879, 5.785], [1.52, 6.485, 5.696], [8.101, 0.973, 6.198], [5.8, 9.672, 12.42], [1.859, 9.099, 11.618], [9.497, 7.778, 11.412], [0.323, 8.565, 12.01], [3.565, 8.89, 8.214], [4.25, 2.17, 6.302], [4.086, 2.487, 15.889], [7.728, 1.39, 12.313], [6.946, 5.422, 23.849], [8.925, 2.473, 14.607], [4.234, 5.659, 23.948], [8.03, 6.672, 20.055], [2.864, 6.541, 18.744], [8.108, 10.113, 15.984], [9.275, 5.352, 19.285], [4.351, 1.756, 23.988], [8.258, 0.307, 23.99], [5.887, 1.2, 14.419], [2.813, 9.777, 19.604], [8.695, 10.309, 20.002], [8.197, 7.583, 15.335], [7.016, 7.349, 23.162], [1.452, 3.615, 22.379], [5.313, 7.372, 24.381], [0.032, 3.539, 23.968], [6.618, 3.303, 17.782], [6.336, 0.125, 20.392], [7.828, 0.934, 14.293], [0.444, 6.876, 17.949], [1.333, 8.528, 19.099], [8.446, 1.181, 21.608], [1.71, 1.339, 17.672], [9.609, 9.129, 23.784], [10.259, 8.688, 15.639], [4.494, 3.531, 17.607], [4.838, 5.531, 17.156], [4.616, 9.059, 20.314], [8.075, 8.107, 24.555], [8.362, 6.232, 22.017], [9.225, 5.159, 23.542], [5.742, 2.006, 22.555], [6.378, 2.143, 19.505], [2.765, 2.165, 22.906], [4.945, 5.446, 22.134], [8.269, 8.455, 19.329], [2.38, 5.071, 23.385], [3.029, 0.048, 24.148], [8.534, 9.062, 22.073], [6.436, 3.927, 22.4], [2.352, 4.713, 20.762], [3.635, 10.032, 21.889], [3.707, 7.502, 21.101], [10.308, 6.819, 24.028], [4.224, 8.986, 23.618], [4.197, 5.729, 20.148], [3.865, 7.389, 17.007], [4.682, 3.706, 24.463], [5.542, 0.066, 24.108], [8.07, 3.346, 23.447], [8.415, 5.304, 16.72], [0.903, 7.148, 20.568], [0.968, 5.387, 19.419], [0.089, 9.921, 19.724], [9.436, 1.851, 23.325], [7.19, 3.65, 20.653], [0.257, 0.401, 23.935], [2.416, 3.952, 17.813], [9.867, 6.575, 16.325], [6.878, 0.166, 22.482], [0.089, 3.576, 14.585], [8.8, 9.616, 13.77], [2.928, 7.399, 23.844], [1.738, 0.269, 22.414], [4.765, 3.862, 19.618], [1.344, 6.876, 22.636], [5.849, 8.82, 22.215], [0.504, 1.84, 21.849], [0.083, 5.124, 21.99], [0.886, 8.845, 22.751], [8.218, 1.452, 18.876], [2.188, 8.862, 17.187], [8.791, 9.006, 15.181], [4.715, 8.767, 18.234], [5.439, 7.657, 15.612], [5.478, 1.601, 11.739], [1.837, 9.192, 15.059], [6.079, 6.577, 19.877], [1.62, 2.531, 13.89], [2.963, 7.506, 15.148], [5.796, 4.598, 14.399], [8.798, 3.561, 18.093], [0.059, 3.154, 16.658], [0.32, 5.486, 15.117], [0.349, 3.364, 19.11], [3.821, 1.786, 13.171], [4.743, 1.574, 18.471], [4.986, 4.758, 13.106], [3.426, 0.166, 17.665], [4.553, 8.097, 13.715], [4.979, 6.248, 12.736], [5.487, 3.764, 12.062], [6.517, 5.881, 15.886]]}, "structure_after_r2SCAN": {"cell_angstrom": [10.5, 10.5, 30.0], "elements": "O O O Si O O Si Si O O O O O O Si O O Si Si O O O Si O O Si Si Si Si O O O Si Si O O O O O O O O O Si O Si O O O O O O Si Si Si O Si O Si O Si O O Si O Si Si O O O O O O O Hf Hf O O O Hf O O O Hf O Hf Hf O O O O Hf O Hf O O Hf O Hf O Hf O O Hf O Hf O O O O O O Hf O O O O Hf Hf Hf O O O O O Hf O Hf O O O Hf Hf Hf O O Hf O Hf O O O O O O P O O Lu Lu O O O O Lu O O O O O P Lu Lu O O Lu", "tags": "0101010001001100011110011111000000101000011100110011001110000000111100112121111221111222211111112111122221221222211122112221111212112112212211211111111111111111111111", "positions_angstrom": [[1.491, 1.993, 9.067], [2.488, 3.345, 11.122], [9.067, 2.102, 5.561], [1.658, 3.198, 17.69], [9.126, 8.83, 7.719], [5.424, 8.329, 10.267], [10.117, 4.784, 8.443], [3.852, 3.66, 6.73], [1.049, 8.034, 7.786], [2.739, 9.136, 12.929], [8.272, 7.332, 5.719], [5.706, 0.946, 8.288], [7.349, 2.138, 10.025], [0.209, 10.175, 9.139], [5.2, 6.271, 7.345], [8.322, 10.027, 5.524], [3.523, 3.583, 8.29], [0.733, 0.905, 10.01], [2.775, 3.284, 12.736], [0.337, 4.522, 12.646], [7.97, 8.429, 11.637], [2.605, 4.09, 5.818], [10.39, 8.672, 8.722], [1.67, 0.147, 11.112], [9.213, 6.336, 11.976], [8.552, 2.25, 11.169], [6.602, 9.116, 11.072], [9.767, 4.878, 11.55], [1.323, 4.971, 6.193], [8.034, 4.657, 5.915], [4.728, 7.453, 6.339], [4.507, 6.543, 8.792], [7.152, 0.854, 9.039], [3.943, 8.838, 6.635], [2.751, 8.151, 10.517], [4.949, 4.838, 6.641], [10.268, 4.82, 10.018], [9.481, 3.463, 7.739], [6.614, 1.457, 5.842], [8.233, 0.871, 7.82], [0.058, 4.29, 5.453], [7.261, 10.098, 9.974], [3.625, 4.642, 13.155], [4.039, 7.969, 9.479], [1.112, 4.947, 7.821], [1.286, 8.006, 6.173], [9.963, 1.651, 10.705], [4.134, 1.727, 10.176], [4.82, 10.1, 6.208], [6.773, 6.34, 7.606], [8.565, 3.789, 11.594], [9.897, 7.718, 9.888], [9.26, 3.594, 6.122], [5.319, 1.043, 6.698], [2.97, 2.681, 9.615], [3.792, 0.185, 15.067], [4.479, 1.579, 14.614], [9.29, 6.03, 7.804], [9.034, 8.709, 6.094], [0.013, 8.662, 5.445], [8.076, 6.075, 6.722], [2.578, 8.879, 5.785], [1.52, 6.485, 5.696], [8.101, 0.973, 6.198], [5.792, 9.854, 12.261], [1.876, 9.087, 11.583], [9.478, 7.826, 11.437], [0.365, 8.521, 12.016], [3.565, 8.89, 8.214], [4.25, 2.17, 6.302], [4.351, 2.543, 15.887], [7.87, 1.374, 12.333], [7.779, 5.681, 23.412], [9.112, 2.742, 14.565], [5.067, 5.918, 23.512], [8.782, 7.202, 19.676], [3.591, 6.914, 18.51], [8.328, 10.437, 16.092], [9.734, 6.045, 18.34], [5.184, 2.015, 23.551], [9.091, 0.566, 23.554], [6.05, 1.414, 14.227], [3.416, 10.073, 19.436], [9.376, 10.723, 19.496], [8.495, 7.872, 15.577], [7.849, 7.608, 22.725], [2.285, 3.874, 21.942], [6.146, 7.631, 23.944], [0.865, 3.798, 23.531], [7.026, 3.407, 17.4], [7.102, 0.377, 19.966], [8.034, 1.19, 14.344], [1.271, 7.206, 17.658], [1.928, 8.883, 18.847], [9.236, 1.478, 21.16], [2.16, 1.707, 17.699], [10.442, 9.389, 23.347], [10.516, 9.019, 15.86], [4.991, 3.817, 17.402], [5.408, 5.809, 16.969], [5.341, 9.399, 19.937], [8.908, 8.366, 24.118], [9.194, 6.491, 21.58], [10.057, 5.418, 23.105], [6.574, 2.265, 22.118], [6.917, 2.387, 19.188], [3.598, 2.425, 22.469], [5.777, 5.705, 21.697], [9.053, 8.844, 18.741], [3.213, 5.331, 22.948], [3.862, 0.307, 23.711], [9.366, 9.322, 21.636], [7.269, 4.187, 21.963], [3.153, 5.152, 20.42], [4.58, 10.462, 21.504], [4.447, 7.84, 20.837], [11.14, 7.078, 23.591], [5.057, 9.245, 23.181], [4.99, 6.115, 19.807], [4.404, 7.729, 16.752], [5.514, 3.966, 24.026], [6.375, 0.326, 23.671], [8.902, 3.605, 23.01], [8.787, 5.194, 16.106], [1.499, 7.448, 20.234], [1.767, 5.736, 19.071], [0.755, 10.344, 19.373], [10.268, 2.11, 22.888], [7.959, 3.96, 20.134], [1.089, 0.66, 23.498], [2.87, 4.33, 17.653], [10.125, 6.794, 16.556], [7.711, 0.425, 22.045], [0.193, 4.049, 14.595], [9.067, 9.843, 13.922], [3.76, 7.658, 23.407], [2.571, 0.529, 21.978], [5.444, 4.185, 19.351], [2.177, 7.136, 22.2], [6.682, 9.079, 21.778], [1.329, 2.101, 21.427], [0.866, 5.346, 21.523], [1.719, 9.105, 22.314], [8.798, 1.798, 18.436], [2.754, 9.228, 17.006], [9.061, 9.304, 15.366], [5.286, 9.186, 17.871], [5.82, 7.871, 15.225], [5.558, 1.698, 11.711], [2.054, 9.285, 15.002], [6.831, 7.111, 19.539], [1.752, 2.968, 13.943], [3.298, 7.663, 15.043], [5.954, 4.746, 14.178], [9.179, 3.9, 17.842], [0.498, 3.405, 16.547], [0.635, 5.956, 15.168], [0.805, 3.866, 18.959], [3.89, 2.047, 13.111], [5.158, 1.879, 18.416], [5.164, 4.916, 12.873], [3.879, 0.572, 17.4], [4.7, 8.213, 13.468], [5.223, 6.392, 12.458], [5.611, 3.88, 11.855], [6.936, 6.078, 15.49]]}, "run_times": ["melt and quench of 2 cells with the learned potential PET-MAD, 64 runs (166 atoms): 4,031 to 7,036 s each on 4 vCPUs (AMD EPYC).", "r²SCAN relaxation, 126 runs (166 atoms): 109 to 1,159 s each on 16 vCPUs (AMD EPYC, Intel Xeon).", "HSE06 single point, 4 runs (166 atoms): 487 to 1,197 s each on 16 vCPUs (AMD EPYC, Intel Xeon)."]}